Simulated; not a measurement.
{"formula": "Na2BeO2", "space_group": "P2_1/c", "property": "elastic stiffness", "method": {"name": "r²SCAN, from the stresses under strains of about 1% with the atoms relaxed, at 0 K", "program": "dft", "known_error": "In our tests of r²SCAN on semiconductors and insulators without moments, the bulk modulus was typically 6% from the measured one (167 crystals), and the shear modulus 4%, mostly too high (57)."}, "notes": ["The constants are the independent ones, in Voigt's notation, with x along a and y in the plane of a and b.", "The first three moduli are a polycrystal's, as Hill's means of Reuss's and Voigt's bounds, and they give the sound speeds and the Debye temperature. The hydrostatic bulk modulus is a single crystal's, in the limit of zero pressure. The minimum conductivity is Cahill's estimate of what vibrations alone would carry in the same solid fully disordered, at high temperature, and isn't the crystal's.", "An elastically stable crystal can still have unstable vibrations.", "The remaining notes are on the crystal's structure and ground state.", "A measured crystal that otherwise matches it is reported with a distortion to a lower symmetry, which the calculated one lacks.", "The gap in r²SCAN is typically 20 to 30% too narrow, by our tests."], "values": {"bulk_modulus_GPa": 61.8, "shear_modulus_GPa": 28.0, "young_modulus_GPa": 73.1, "poisson_ratio": 0.3, "elastically_stable": true, "elastic_constants_GPa": {"C11": 99.1, "C12": 33.2, "C13": 51.9, "C22": 115, "C23": 49.0, "C33": 86.8, "C44": 30.6, "C55": 34.3, "C66": 25.3, "C15": -13.5, "C25": -6.3, "C35": -8.9, "C46": -1.7}, "density_g_per_cm3": 2.48, "hydrostatic_bulk_modulus_GPa": 60.4, "bulk_modulus_bounds_GPa": [60.4, 63.3], "shear_modulus_bounds_GPa": [26.9, 29.2], "universal_anisotropy_index": 0.47, "bulk_over_shear_modulus": 2.2, "young_moduli_along_x_y_z_GPa": [65.9, 87.3, 50.0], "linear_compressibilities_along_x_y_z_per_TPa": [6.21, 4.77, 5.61], "longitudinal_sound_speed_km_per_s": 6.32, "transverse_sound_speed_km_per_s": 3.36, "mean_sound_speed_km_per_s": 3.76, "debye_temperature_K": 493, "minimum_lattice_thermal_conductivity_W_per_m_K": 1.4}, "structure": {"cell": {"a": 7.84, "b": 5.279, "c": 12.785, "beta": 118.4}, "sites": [["Na", "4e", 0.0729, 0.0516, 0.1257], ["Na", "4e", 0.1757, 0.5564, 0.2652], ["Na", "4e", 0.3539, 0.6689, 0.5343], ["Na", "4e", 0.4193, 0.1187, 0.6674], ["Be", "4e", 0.0896, 0.0428, 0.4609], ["Be", "4e", 0.2604, 0.1181, 0.3771], ["O", "4e", 0.1266, 0.6153, 0.8584], ["O", "4e", 0.1315, 0.6321, 0.0771], ["O", "4e", 0.2455, 0.2245, 0.977], ["O", "4e", 0.3623, 0.1916, 0.3062]], "relaxed_in": "r²SCAN", "starting_structure": "a measured one from the Crystallography Open Database"}, "ground_state": {"method": "r²SCAN", "program": "dft", "energy_above_hull_meV_per_atom": 0, "magnetic_order": "none"}, "notes_on_the_results": {"notes": ["The remaining notes are on the crystal's structure and ground state.", "The crystal's relaxation began in space group P2_1 with 40 atoms in the primitive cell, and ended within 0.03 Å of the higher symmetry of space group P2_1/c."]}, "run_times": {"this_property": ["r²SCAN relaxation in a fixed cell for the elastic constants, 9 runs (40 atoms, 48 k-points): from 14 s (1 step) to 61 s (5 steps) on 16 vCPUs (AMD EPYC), summing to 5.1 min."]}}